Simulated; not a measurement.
{"formula": "GaTeCl", "space_group": "Pnnm", "property": "relaxed structure and formation energy", "method": {"name": "r²SCAN+rVV10", "program": "dft", "known_error": "On layered crystals in our tests, it missed measured formation enthalpies by 0.08 eV per atom and volumes by 1.9% on average. Its competing phases and elements may have used one too. Put on one zero, their energies agreed within 0.13 meV per atom in nine of ten, but about one magnetic run in fifty ended in another state."}, "notes": ["A learned potential took the relaxation's first steps, and DFT finished it. No distortion of lower symmetry was looked for, except any that an order of spins or orbitals brings, so the crystal may be unstable against one.", "The values with spin–orbit coupling rest on a further run, with no atom moved. All the others leave it out.", "The hull is built from a list of measured and predicted phases of these elements, in the same method. Most of those were relaxed by a learned potential and then loosely by DFT, which in a few left the potential's cell as it was.", "The formation energy is relative to α-Ga, trigonal Te and Cl₂ molecules.", "The gap in r²SCAN+rVV10 is typically 20 to 30% too narrow, by our tests.", "With spin–orbit coupling a gap in r²SCAN+rVV10 is usually too narrow, so it needn't be nearer the real one than the gap without."], "caution": "Some of these results are doubtful; see the notes after them.", "values": {"formation_energy_eV_per_atom": -0.877, "energy_above_hull_meV_per_atom": 0, "cohesive_energy_eV_per_atom": 3.16, "band_gap_eV": 2.53, "gap_is_direct": false, "least_direct_gap_eV": 2.69, "density_g_per_cm3": 4.49, "volume_Å3_per_atom": 28.67, "magnetic_order": "none", "formation_energy_with_spin_orbit_eV_per_atom": -0.872, "band_gap_with_spin_orbit_eV": 2.37, "least_direct_gap_with_spin_orbit_eV": 2.45, "dimensions_of_bonding": 2, "is_polar": false, "nearest_neighbours_Å": {"Ga–Cl": 2.19, "Ga–Te": 2.63}, "neighbours": {"Ga": "1 Cl at 2.19 Å and 3 Te (1 at 2.63 and 2 at 2.64 Å) [GaClTe₃ tetrahedron, angles 101 to 117°]", "Te": "3 Ga (1 at 2.63 and 2 at 2.64 Å)", "Cl": "1 Ga at 2.19 Å"}, "shortest_distances_of_other_pairs_Å": {"Ga–Ga": 4.0}, "lowest_mixture_of_other_formulas": [{"formula": "Ga3Te3Cl", "space_group": "Pnma", "share_of_atoms": 0.424, "formation_energy_eV_per_atom": -0.629, "structure_is_from": "the Materials Project"}, {"formula": "GaCl3", "space_group": "P2_1/c", "share_of_atoms": 0.364, "formation_energy_eV_per_atom": -1.366, "structure_is_by_analogy": true}, {"formula": "Ga2Te5", "space_group": "I4/m", "share_of_atoms": 0.212, "formation_energy_eV_per_atom": -0.288, "structure_is_from": "the Materials Project"}], "energy_above_that_mixture_meV_per_atom": -52}, "measured": ["Measured at an unlisted temperature: a = 5.852 Å, b = 14.466 Å and c = 4.082 Å (Zeitschrift für Naturforschung B 36, 1658, 1981; COD 7221395). The relaxed volume is 0.4% smaller. In the measured cell, the relaxed fractional coordinates put every atom within 0.04 Å of its measured place.", "Measured on GaTeCl (phase not stated): density 4.17 g/cm³.", "Measured: volume 28.80 Å³/atom (diffraction)."], "structure": {"cell": {"a": 5.847, "b": 14.401, "c": 4.086}, "sites": [["Ga", "4g", 0.0168, 0.1875, 0], ["Te", "4g", 0.2417, 0.3455, 0], ["Cl", "4g", 0.2622, 0.0727, 0]], "relaxed_in": "r²SCAN+rVV10", "before_relaxation": {"source": "a measured one from the Crystallography Open Database", "space_group": "Pnnm", "cell": {"a": 5.852, "b": 14.466, "c": 4.082}, "sites": [["Ga", "4g", 0.0208, 0.1865, 0], ["Te", "4g", 0.245, 0.3437, 0], ["Cl", "4g", 0.2636, 0.072, 0]]}}, "notes_on_the_results": {"notes": ["Through its 3 Te and 1 Cl, Ga shares corners with 6 Ga (Ga–Te–Ga 99 to 101°).", "The strongest bonds, judged by their lengths, form layers, and the shortest contact between those is Cl–Cl at 3.48 Å.", "The GaCl₃ in the mixture lies 5 meV per atom below a measured form, which is in space group C2/m (COD 8103997).", "Learned potentials relaxed some other structures of this formula and put them higher, and DFT didn't calculate them, so one may still be lower.", "No moments survive from a start with parallel spins.", "The band gap is indirect, from Γ to a point near k = (0.33, 0, 0). The least direct gap lies at Γ. Here k is in the reciprocal axes of the conventional cell."]}, "run_times": {"relaxation_and_ground_state": ["r²SCAN+rVV10 single point, 2 runs (12 atoms, 24 k-points): 10 s and 19 s (spin-polarised) on 4 vCPUs (AMD EPYC).", "r²SCAN+rVV10 relaxation (12 atoms, 24 k-points, 8 steps): 29 s on 4 vCPUs (AMD EPYC).", "r²SCAN+rVV10 relaxation (12 atoms, 112 k-points, 2 steps): 10 s on 16 vCPUs (AMD EPYC).", "r²SCAN+rVV10 single point with band energies (12 atoms, 24 k-points, bands at 58 k-points): 9 s on 16 vCPUs (AMD EPYC).", "r²SCAN+rVV10 single point with band energies, 2 runs (12 atoms, 24 k-points): 11 s (bands at 7 k-points) and 18 s (bands at 27 k-points) on 4 vCPUs (AMD EPYC).", "r²SCAN+rVV10+SOC single point with band energies, 2 runs (12 atoms, 24 k-points): 11 s (bands at 13 k-points) and 13 s (with a search for the band edges over many further k-points) on 16 vCPUs (AMD EPYC).", "Together these used 17 vCPU-minutes."]}}